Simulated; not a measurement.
{"step": "Si–H + H on an anion → bare Si + H₂, in a cell of charge +1", "site": "a dangling bond on Si, backed by two Si and one O", "place": "0.6 Å into the Si from interface 2, the lower (001) face of Si under HfSiO₄", "stack": "HfSiO₄ on Si(001)", "series": ["H that takes the H off one passivated site (at H120, a dangling bond on Si, backed by two Si and one O) in a stack of HfSiO₄ on Si(001), by that H", "the step X–H + H on an anion → bare X + H₂, in a cell of charge +1 (X is the site's own atom), at the dangling bonds in a stack of HfSiO₄ on Si(001)"], "model": "The clean cell has 234 atoms and is 10.9 × 10.9 Å in the plane. It repeats 17 Å of Si and 16 Å of amorphous HfSiO₄, with no vacuum. The cell is a periodic stack of 17 Å of Si(001), at its own r²SCAN lattice in the plane, and 16 Å of amorphous HfSiO₄, of about 5.5 g/cm³. The channel's two faces have 24 Si–O and 4 Si–H bonds, and 2 Si–Si between their own atoms. The film has just enough oxygen to close every shell. The learned potentials NEP89 and PET-MAD melted the film and cooled it over about 160 ps, with restraints that kept the faces' chosen bonds, the layers and a small dipole, and kept it from crystallising. It was chosen from several such quenches for a clean gap and a weak field in the channel, in r²SCAN. r²SCAN made and undid 24 defects in it, to let it settle, and relaxed its atoms and its period. A real interface has many local structures, and this is only one model.", "method": "Plane-wave PAW DFT in our DFT code, with waves that fade out about a cutoff of 510 eV and end at 561, the one k-point (¼, ¼, ¼) and 0.01 eV of Gaussian smearing. A model of springs sketched routes for this step, with its possible partners and the sides from which they meet. A learned potential followed those, and proposed 4 routes. The meta-GGA r²SCAN took a single point at each one's top, and relaxed the ends of the lowest 3, with all atoms free in a fixed lattice. It ran a climbing-image nudged elastic band of five inner images on 1 of them. The screened hybrid HSE06 then relaxed that route's ends and band again. The values in the double range-separated hybrid HISS are single points on HSE06's structures. A charge's periodic images are removed by this study's own solution of Komsa and Pasquarello's model for layered dielectrics. A band edge is the bulk's in the same functional, lined up by the potential in its layer. Every functional's start, top and end were solved with a search for lower electronic states. This is one step at one site of one model, and another mechanism can be lower. The energies have no vibrations, tunnelling or temperature.", "known_errors": "Against 10 measured activation energies of H₂'s reaction with dangling bonds and of the H's loss, with zero-point terms, HSE06 was 0.35 eV off on average (16% of their size). That missed our marks, but beat predicting no change between like cases. The others' mean misses were: HISS 0.36 eV (17%), r²SCAN 0.39 eV (18%). At the Si and Ge of a channel, its barriers counted from H₂ in the gas were on average 0.33 eV too low (21%), and its energies to free an H atom 0.48 eV too high (18%). Some of the measured barriers count from H₂ dissolved in the oxide, which could move that first error by 0.1 eV (6%) either way. Those are all in Si, SiGe, SiC or SiO₂, and no other material's, passivant's or step's energy was checked. In 162 cases drawn at random, a wider search from another seed found a top over 0.1 eV lower in r²SCAN for 11, by up to 1.05 eV (65% of its barrier). In 124 cases, VASP's r²SCAN barrier on the same structures differed by 0.01 eV on average (0.9%). A site alone was relaxed once from the clean stack's structure, with no search for lower forms. ", "notes": ["In r²SCAN another route's start, with the reactants placed otherwise, lies 0.14 eV under this one's, so the barrier from there is that much higher.", "The two paths differ in whether Hf145–O233 changes, so some of the functionals' spread may come from that."], "conventions": "The reaction energy is the end's less the start's. Each is this route's own local minimum, with the reactants or the products side by side, and their lowest form can lie well under it. Atoms keep their numbers in the clean stack, but for added ones and the site's own H, which follow those, and z runs across the layers. Each near atom is given in one periodic image, so a bond may cross the cell's edge. An IAO charge is an atom's charge in our DFT code's intrinsic atomic orbitals. This thin cell's gap is wider than the bulk's, so it can hold a carrier on atoms that it would leave in a thick layer.", "bonds_in_HSE06": {"broken": ["Si2–H235", "O210–H236"], "formed": ["O160–Hf179", "H235–H236"]}, "barrier_eV": {"HSE06": 0.78, "HISS": 0.85, "r²SCAN": 0.67}, "reverse_barrier_eV": {"HSE06": 0.11, "HISS": 0.1, "r²SCAN": 0.19}, "reaction_energy_eV": {"HSE06": 0.67, "HISS": 0.75, "r²SCAN": 0.49}, "eV over the neutral dangling bond alone, H₂ in the gas and a hole at the valence edge of Si": {"start": {"HSE06": -0.93, "HISS": -1.16, "r²SCAN": -0.53}, "top": {"HSE06": -0.15, "HISS": -0.31, "r²SCAN": 0.14}, "end": {"HSE06": -0.26, "HISS": -0.41, "r²SCAN": -0.04}}, "agreement_of_the_functionals": {"spread_of_the_barrier": "0.18 eV, or 23% of HSE06's barrier", "all_give_the_reaction_energy_one_sign": true}, "paths": {"HSE06": {"distance_along_it_angstrom": [0.0, 0.35, 1.23, 1.74, 2.44, 3.51, 4.55], "uncorrected_energy_eV": [0.0, 0.01, 0.32, 0.78, 0.79, 0.75, 0.7], "lengths_angstrom": {"Si2–H235": [1.5, 1.5, 1.54, 1.76, 2.09, 2.82, 3.42], "O160–Hf179": [3.29, 3.14, 2.57, 2.49, 2.39, 2.4, 2.44], "O210–H236": [0.99, 0.99, 1.07, 1.65, 1.95, 2.22, 2.54], "H235–H236": [1.32, 1.31, 1.15, 0.82, 0.77, 0.75, 0.75]}}, "r²SCAN": {"distance_along_it_angstrom": [0.0, 0.77, 1.49, 2.25, 2.78, 3.98, 4.57], "uncorrected_energy_eV": [0.0, 0.06, 0.5, 0.68, 0.66, 0.55, 0.52], "lengths_angstrom": {"Si2–H235": [1.5, 1.51, 1.62, 2.01, 2.36, 3.13, 3.47], "Hf145–O233": [2.79, 3.01, 3.1, 3.14, 3.15, 3.13, 3.1], "O160–Hf179": [3.29, 2.87, 2.47, 2.37, 2.36, 2.38, 2.41], "O210–H236": [1.0, 1.0, 1.25, 1.9, 2.03, 2.36, 2.52], "H235–H236": [1.29, 1.28, 0.99, 0.78, 0.76, 0.74, 0.74]}}}, "hydrogen's_vibrations_in_r²SCAN": {"moving_atoms_with_all_others_held": ["H235", "H236"], "harmonic_modes_per_cm": {"start": [507, 642, 918, 1092, 2123, 2989], "top": ["158i", 302, 578, 630, 760, 3816], "end": [152, 245, 312, 429, 491, 4360]}, "zero_point_energy_to_add_eV": {"barrier": {"H": -0.135, "D": -0.096}, "reverse_barrier": {"H": 0.006, "D": 0.004}, "reaction_energy": {"H": -0.141, "D": -0.1}}}, "rates": {"about": "Estimates as (kT/h) exp(−barrier/kT), with any zero-point term above, and with no entropy or tunnelling. They are for atoms that already lie as at that end, so the supply of a reactant isn't in them. A barrier under 0.15 eV has none, nor has a path with no top between its ends, or an end that is held or that lies over a dip. The isotope ratio is from the harmonic partition functions of the modes above. An error of 0.1 eV is a factor of 18 at 125 °C, and of 6 at 400 °C.", "forward at 125 °C": {"log10_per_second": {"HSE06": 4.8, "HISS": 3.9, "r²SCAN": 6.1}, "spread_in_decades": 2.2, "rate_over_that_with_D_for_every_moving_H": 2.7}, "forward at 400 °C": {"log10_per_second": {"HSE06": 8.3, "HISS": 7.8, "r²SCAN": 9.1}, "spread_in_decades": 1.3, "rate_over_that_with_D_for_every_moving_H": 1.7}, "reverse at 125 °C": {"log10_per_second": {"r²SCAN": 10.4}, "rate_over_that_with_D_for_every_moving_H": 1.5}, "reverse at 400 °C": {"log10_per_second": {"r²SCAN": 11.7}, "rate_over_that_with_D_for_every_moving_H": 1.6}}, "electrons_in_HSE06": {"gap of Si, eV": 1.13, "start": {"iao_charges": {"H235": -0.17, "H236": 0.38, "Si2": 0.68, "O210": -0.79}}, "top": {"iao_charges": {"H235": 0.0, "H236": 0.08, "Si2": 0.83, "O210": -0.87}}, "end": {"iao_charges": {"H235": 0.02, "H236": -0.01, "Si2": 0.82, "O210": -0.87}, "localised orbitals over the valence edge of Si": [{"eV": 0.85, "spin": "both", "filling": 0.0, "largest_shares": {"Si2": 0.35, "Si9": 0.05}}]}}, "ends_in_HSE06": {"start": [{"atom": "H235", "bonds_angstrom": {"Si2": 1.498}}, {"atom": "H236", "bonds_angstrom": {"O210": 0.987}}, {"atom": "Si2", "bonds_angstrom": {"H235": 1.498, "O117": 1.647, "Si10": 2.296, "Si9": 2.311}, "bond_angles_degrees": [98.0, 107.2, 108.4, 110.0, 112.1, 120.2]}, {"atom": "O210", "bonds_angstrom": {"H236": 0.987, "Si228": 1.672, "Hf230": 2.315}, "bond_angles_degrees": [113.8, 117.1, 129.1]}], "end": [{"atom": "H235", "bonds_angstrom": {"H236": 0.747}}, {"atom": "H236", "bonds_angstrom": {"H235": 0.747}}, {"atom": "Si2", "bonds_angstrom": {"O117": 1.605, "Si9": 2.271, "Si10": 2.292}, "bond_angles_degrees": [111.8, 112.9, 129.5]}, {"atom": "O210", "bonds_angstrom": {"Si228": 1.624, "Hf230": 2.032}, "bond_angles_degrees": [132.1]}]}, "near_atoms_in_HSE06_angstrom": {"start": {"H236": [-0.63, -0.23, -0.7], "H235": [-0.18, 0.63, 0.19], "O210": [-0.67, -0.68, -1.58], "Si2": [-1.05, 1.27, 1.23], "Si228": [0.18, 0.1, -2.79], "O148": [0.25, 1.69, -2.51], "O123": [2.01, -2.17, -0.84], "O117": [-2.09, 2.27, 0.45], "Si5": [2.36, -2.3, 0.74], "Si9": [-2.28, -0.29, 2.41], "Si10": [0.58, 2.5, 2.29], "Hf230": [-1.88, -2.66, -1.68], "O180": [1.4, -0.76, -3.22], "O119": [-2.92, -1.93, -0.21], "Si13": [3.19, -0.48, 2.11], "Si18": [-0.83, -1.72, 3.53], "Si21": [1.9, 0.97, 3.49], "O161": [-0.97, 0.29, -3.98], "O125": [1.92, 3.64, -0.79], "Hf145": [1.6, -2.72, -2.75], "O124": [4.07, 1.31, -0.41], "O229": [-2.56, -1.52, -3.22], "O160": [-0.18, -3.32, -2.35], "O130": [3.07, 2.0, -2.77], "Si3": [-3.18, 3.45, 0.89], "Si129": [-1.82, -0.99, -4.6], "Si17": [-3.64, 1.12, 3.66], "Si20": [-0.82, 3.77, 3.71], "Hf179": [-2.19, 5.01, -1.88]}, "top, those over 0.1 Å from the start": {"H236": [0.0, 0.0, 0.0], "H235": [0.43, 0.49, 0.41], "O210": [-0.62, -0.91, -1.61], "Si2": [-1.18, 1.3, 1.45], "Si228": [0.18, -0.04, -2.73], "O148": [0.33, 1.58, -2.47], "O123": [1.77, -2.38, -0.8], "Si9": [-2.34, -0.42, 2.38], "Hf230": [-1.86, -2.52, -1.63], "O180": [1.38, -0.93, -3.22], "O119": [-3.14, -1.92, -0.32], "Hf145": [1.34, -2.91, -2.73], "O124": [4.08, 1.43, -0.42], "O160": [-0.43, -3.79, -2.44], "O130": [3.2, 2.05, -2.82], "Si3": [-3.1, 3.53, 0.77], "Hf179": [-1.88, 5.25, -2.0]}, "end, those over 0.1 Å from the start": {"H236": [1.29, 0.16, -0.21], "H235": [1.67, 0.8, -0.3], "O210": [-0.66, -0.82, -1.51], "Si2": [-1.25, 1.28, 1.42], "Si228": [0.14, 0.0, -2.65], "O123": [1.77, -2.39, -0.79], "O117": [-2.19, 2.21, 0.5], "Si5": [2.28, -2.39, 0.75], "Si9": [-2.36, -0.46, 2.36], "Si10": [0.58, 2.43, 2.19], "Hf230": [-1.84, -2.48, -1.6], "O180": [1.33, -0.9, -3.15], "O119": [-3.19, -1.97, -0.31], "Hf145": [1.35, -2.88, -2.73], "O124": [4.08, 1.44, -0.42], "O160": [-0.42, -3.73, -2.44], "O130": [3.18, 2.07, -2.81], "Si3": [-3.15, 3.55, 0.77], "Hf179": [-1.9, 5.27, -1.99]}}, "run_times": ["r²SCAN relaxation in our DFT code (234 atoms): 97 s on 16 vCPUs (AMD EPYC).", "r²SCAN single point with a search for lower states in our DFT code, 5 runs (233 to 235 atoms): 191 to 657 s each on 16 vCPUs (AMD EPYC, AMD EPYC 9755).", "sketches of the reaction's routes from a model of springs, 2 runs: 4 to 5 s each on 2 vCPUs (AMD EPYC).", "searches for saddles and their ends with a learned potential, and not DFT, 2 runs (235 atoms): 43 to 71 s each on one shared H100.", "r²SCAN single point in our DFT code, 12 runs (235 atoms): 41 to 117 s each on 16 vCPUs (AMD EPYC, AMD EPYC 9755, Intel Xeon, Intel Xeon 6975P-C, Intel Xeon Platinum 8375C).", "r²SCAN relaxation of a reaction's end in our DFT code, 23 runs (233 to 235 atoms): 119 to 431 s each on 16 vCPUs (AMD EPYC, AMD EPYC 9755, AMD EPYC 9R45, Intel Xeon, Intel Xeon 6975P-C).", "r²SCAN elastic band in our DFT code, 3 runs (235 atoms): 1,273 to 2,735 s each on 16 vCPUs (AMD EPYC 9R45, Intel Xeon, Intel Xeon Platinum 8259CL).", "HSE06 relaxation in our DFT code (234 atoms): 419 s on 16 vCPUs (AMD EPYC).", "HSE06 single point with a search for lower states in our DFT code, 2 runs (233 to 234 atoms): 42 to 46 s each on one H200.", "HSE06 relaxation of a reaction's end in our DFT code, 2 runs (235 atoms): 756 to 1,332 s each on 16 vCPUs (Intel Xeon).", "HSE06 elastic band in our DFT code (235 atoms): 4,805 s on 32 vCPUs (AMD EPYC 9755).", "HSE06 single point with a search for lower states in our DFT code, 3 runs (235 atoms): 48 to 50 s each on one H100.", "HSE06 relaxation of a reaction's end in our DFT code (233 atoms): 31 s on one H200.", "HISS single point with a search for lower states in our DFT code, 5 runs (233 to 235 atoms): 62 to 94 s each on one H100.", "r²SCAN displacements of hydrogen in our DFT code, 3 runs (235 atoms): 599 to 833 s each on 16 vCPUs (Intel Xeon).", "search of the reaction's routes with the learned potential PET-MAD (235 atoms): 588 s on 16 vCPUs (AMD EPYC)."]}